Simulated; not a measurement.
{"fragment": "OC(O)CHCO", "formula": "C3HO3", "face": "Rh(100)", "about": "Part of a network of reactions for the thermal atomic layer deposition of Rh on itself. The slab was cut from the crystal at rev-vdW-DF2's lattice (a = 3.811 Å), and is 7.6 Å thick, with its lowest 60% of atoms held. In rev-vdW-DF2 its surface energy is 14% above that of the lowest face that was tried, (111). In rev-vdW-DF2's tests of this slab with Cl, CO and an adatom, a finer k-mesh than the energies' moved an energy of adsorption by up to 0.01 eV (0.6%), a wider cell (where the site was the same) by 0.007 eV (0.4%), and more held layers by 0.02 eV (1.1%), where the percentages are of those energies' mean size.", "method": "Plane-wave PAW DFT. rev-vdW-DF2 made the structures and vibrations, from starts that learned potentials proposed, and r²SCAN+rVV10, optB88-vdW and RPBE are single points on those structures. optB88-vdW is close kin to rev-vdW-DF2, so their agreement shows little, and RPBE has no dispersion, so it binds large fragments too weakly. A star marks what is adsorbed. Each fragment is alone in its cell on a clean face, where a film that grows is crowded and rough. Energies are electronic, with no zero-point energy unless they say so. The slab is Rh80, with its lowest 48 atoms held, in a cell of 1.16 nm² by 25 Å, with a dipole correction. Its k-mesh is 2×2 shifted for structures and 3×3 for energies, which are extrapolated from a Gaussian smearing of 0.2 eV. Each energy had a search for lower electronic states. rev-vdW-DF2's also tested for a magnet, and the other methods have spin only where it found one. Free molecules and solids were relaxed in rev-vdW-DF2 too, in cells and meshes of their own, and each method has one cutoff for them and the slab. Atoms count as bonded within 1.22 times the sum of their covalent radii plus 0.1 Å, and hollows of different stacking aren't told apart. Wavenumbers are with the slab held still, so by the reduced mass the stretch of a bond to one of its atoms is too low, by up to about half where that atom is much the lighter.", "search": "The learned potential PET-MAD relaxed 112 starts, which were made by docking it at random sites. It then tried 96 changes to the lowest. Another learned potential relaxed 144 more starts. DFT relaxed 2 of the proposed structures.", "known_errors": ["Against 9 binding energies of H, O and small molecules on Ru, Rh and Ir, derived from measurements, the mean absolute error was 0.33 eV (29% of the mean size) in rev-vdW-DF2, 0.49 (43%) in r²SCAN+rVV10, 0.33 (29%) in optB88-vdW and 0.29 (25%) in RPBE. In rev-vdW-DF2, all of them were too strong. RPBE's error is mostly that of NH₃ and two alkanes, which it binds too weakly or not at all. In rev-vdW-DF2, 7 differences between them of over 0.2 eV (0.61 on average) were 25% off, and 100% had the right sign. So rev-vdW-DF2 missed our pass mark (0.2 eV and 25%, with differences under 50% off and 85% right in sign). Trends between faces are barely tested. No measured case had a halogen, a precursor or a large ligand, or was on Mo or a compound.", "A random 75 early fragments were searched again, about three times as hard and from another seed. In rev-vdW-DF2 that found a state over 0.1 eV lower (3% of a mean formation energy) in 6 of them, by at most 0.8 eV. The larger ones among them had had about 50 to 65 starts on PET-MAD, where later ones have 112."], "first_starts_that_became_something_else_on_PET-MAD": {"OC(O)CCO* + H*": 2}, "formation_energy_eV": {"reaction": "3 H2O(g) + 3 CH4(g) → OC(O)CHCO* + 8.5 H2(g)", "rev-vdW-DF2": 3.51, "r²SCAN+rVV10": 3.65, "optB88-vdW": 3.41, "RPBE": 5.61, "range": "2.20 eV, 54% of their mean size (0.24 eV without RPBE)", "signs": "agree"}, "in_rev-vdW-DF2": {"bonded": "O to 2 Rh (×2); C to 2 Rh; C to 1 Rh; O to 1 Rh", "bonds_to_the_slab_Å": {"O1–Rh(s)": [2.17, 2.17], "C2–Rh(s)": [2.01, 2.17], "C3–Rh(s)": [2.16], "O6–Rh(s)": [2.16], "O7–Rh(s)": [2.08, 2.17]}, "own_bonds_Å": {"O1–C2": 1.32, "C2–C3": 1.44, "C3–H4": 1.09, "C3–C5": 1.46, "C5–O6": 1.27, "C5–O7": 1.35}, "bader_charge_e": -1.2, "bader_charges_e": {"O1": -1.0, "C2": 0.48, "C3": -0.07, "H4": 0.1, "C5": 1.37, "O6": -1.08, "O7": -1.0}, "work_function_eV": {"clean": 5.37, "with_it": 5.34}, "d_band_centre_of_the_bonded_atoms_when_clean_eV": -1.69, "largest_move_of_a_slab_atom_Å": 0.23, "wavenumbers_cm-1": "139 186 245 261 276 325 345 397 469 481 577 618 666 789 882 1056 1147 1172 1333 1422 3081", "poses_and_their_eV_above_it_on_the_structures_mesh": [["O to 2 Rh (×2); C to 2 Rh; C to 1 Rh; O to 1 Rh", 0.0], ["O to 2 Rh (×2); C to 2 Rh; C to 1 Rh", 0.36]], "structure_Å": "O1 0.00 0.00 1.61; C2 0.05 1.31 1.43; C3 -0.74 2.27 2.15; H4 -1.50 2.02 2.88; C5 -0.26 3.64 2.00; O6 -0.94 4.69 2.20; O7 1.03 3.73 1.62; Rh(s) -1.40 -0.51 0.04; Rh(s) 1.42 -0.54 0.05; Rh(s) -1.41 2.20 0.09; Rh(s) 1.40 2.13 0.20; Rh(s) -1.40 4.97 0.10; Rh(s) 1.41 5.01 0.03"}, "run_times": ["a search for a fragment's poses with the learned potential PET-MAD (87 atoms): 781 s on 16 vCPUs (AMD EPYC).", "relaxations with a learned potential, and not DFT (87 atoms): 17 s on one shared H100.", "rev-vdW-DF2 relaxation of a slab, 3 runs (80 to 87 atoms): 67 to 209 s each on 16 vCPUs (AMD EPYC, Intel Xeon).", "rev-vdW-DF2 single point on a slab, with a search for lower electronic states, 3 runs (80 to 87 atoms): 36 to 1,451 s each on 16 vCPUs (AMD EPYC, Intel Xeon).", "r²SCAN+rVV10 single point on a slab, with a search for lower electronic states, 2 runs (80 to 87 atoms): 157 to 470 s each on 16 vCPUs (AMD EPYC, Intel Xeon).", "optB88-vdW single point on a slab, with a search for lower electronic states, 2 runs (80 to 87 atoms): 76 to 129 s each on 16 vCPUs (AMD EPYC, Intel Xeon).", "RPBE single point on a slab, with a search for lower electronic states, 2 runs (80 to 87 atoms): 153 to 175 s each on 16 vCPUs (Intel Xeon).", "rev-vdW-DF2 force constants of an adsorbate by finite differences in the DFT code, 2 runs (87 atoms): 951 to 1,385 s each on 16 vCPUs (AMD EPYC, Intel Xeon)."]}